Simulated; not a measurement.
{"title": "H(g) + Cl* → HCl(g), at a surface Si atom on Cl-covered Si₀.₇₅Ge₀.₂₅(001)-2×1, strained to the lattice of Si (−1.0%)", "sort": "abstraction by a radical", "process": "epitaxy on Si₀.₇₅Ge₀.₂₅ from the vapour, or its doping, pretreatment or contamination", "equation": "H(g) + Cl* → HCl(g)", "surface": "Cl-covered Si₀.₇₅Ge₀.₂₅(001)-2×1, strained to the lattice of Si (−1.0%): rows of dimers, eight to a cell. Each dangling bond bears Cl. The site is a surface Si atom. In the equation, * marks a group on the surface.", "molecules": ["atomic hydrogen"], "series": [{"series": "abstraction by a radical, as the crystal changes (reaction: H(g) + Cl* → HCl(g); face: (001)-2×1; cover of the other sites: Cl; strain: that of growth on Si; at a surface Si atom)", "what_changes": "the crystal", "here": "Si₀.₇₅Ge₀.₂₅"}], "method": {"slab": "The slab has 7 atomic layers, and was built, before its strain, at the weighted mean of the r²SCAN+rVV10 lattice constants of Si and Ge. Its atoms are in one fixed random arrangement, apart from the site's, and other arrangements would give other values. Its lowest two layers are held, as is the underside's ending of H. The top's reconstruction and cover were chosen, and weren't tested against others. For this record DFT relaxed all but the 64 held atoms of the slab's 160 (Ge₂₇Si₈₅H₃₂Cl₁₆), in a periodic cell of 15.37 by 15.37 Å at 90° (2.36 nm²) that is 25 Å high.", "dft": "Plane-wave PAW DFT in our DFT code, with a cutoff of 510 eV (around which the plane waves fade out), the single k-point (0.25, 0.25), Gaussian smearing of 0.02 eV and a dipole correction. Each gas is one molecule in a box, at the same cutoff. Structures were converged on r²SCAN+rVV10's own forces, to 0.03 eV/Å unless a doubt says otherwise, by our optimiser, in which a learned potential only chooses the next point. Each energy is then a single point with a search for lower electronic states, magnetic ones included. The values in HSE06-D3(BJ), rev-vdW-DF2 and RPBE are such single points on r²SCAN+rVV10's structures, and not those methods' own minima or saddles. RPBE has no dispersion term, so can put a state that dispersion binds, as it does a large adsorbed molecule, far too high.", "search": "Paths were searched with the potential PET-MAD (PET-MAD-S 1.6, learned from r²SCAN without spin), with D3(BJ) added. From 1 choice of reacting atoms it relaxed 104 poses with the bonds half made, tried to climb from 11 of them to saddles, and drove the bonds from 10 other starts, and found 10 paths, repeats included. 2 of the lowest paths were then tried in DFT. The record gives one that runs downhill from the gas if there is one, and otherwise the lowest, preferring those without side reactions. Each saddle has a negative curvature in DFT, and was followed down on both sides. A lower path, or another reaction altogether, may exist. Any barrier between the gas and the path's start wasn't searched for in DFT.", "clusters": "A value “on a cluster” is the slab's in HSE06-D3(BJ), plus the named method's less HSE06-D3(BJ)'s on H10ClGeSi3, which is cut from each structure around the reacting atoms, with H on its 9 cut bonds. A gas is its own cluster. Those runs are our DFT code's, all-electron and scalar-relativistic, with the functionals in x2c-TZVPPall with added diffuse functions, and with no counterpoise correction. CCSD(T) is on restricted Hartree–Fock orbitals, with a frozen core and frozen natural orbitals, in x2c-TZVPPall, and MP2 adds the step to x2c-QZVPPall with diffuse functions, without extrapolating. Whatever the cluster leaves out, such as most of a molecule's binding by dispersion, stays the hybrid's. As a test of the cut, the change from r²SCAN+rVV10 to HSE06-D3(BJ) in the barrier differs by 0.02 eV between cluster and slab, or 9% of that value.", "zero_point_terms": "They are harmonic, from the vibrations of 6 atoms at and around the reacting bonds, with all the others held. Each is for r²SCAN+rVV10's own states, and needn't suit a method whose value is between others.", "warnings": "The optimiser's points go through the program's interface for dynamics, which can warn of a trajectory's energy whenever the search jumps to an unrelated structure. A real change of electronic state at a given structure shows against its single point, and is then listed as a doubt."}, "known_errors": ["This sort of step missed our check against measurements. Against 3 measured activation energies for an H atom to take hydrogen from silicon or diamond, with zero-point terms added and the lowest of our mechanisms for each, r²SCAN+rVV10 was off by 0.15 eV on average (131% of their mean size), and too low in each. Most of that error is diamond's, as silicon has almost no barrier.", "In 94 random steps of this kind, a second search with two to four times the tries found a path more than 0.1 eV lower, or one with no barrier, in 6, where barriers averaged 1.0 eV. Six slower ones hadn't ended, and neither search can find a mechanism that wasn't among its routes.", "On our structures, mostly of non-metals, VASP's single points repeated 133 of r²SCAN+rVV10's barriers to 0.008 eV on average (1% of their mean size), and 159 reaction energies to 0.012 eV (1%). A finer k-mesh moved such values by under 0.01 eV on average (under 1%), and by 0.17 eV at most.", "Energies are electronic ones, extrapolated to no smearing, with no zero-point, thermal or entropy terms and no spin–orbit coupling. They hold for this slab and coverage, and the slab's size wasn't varied for this case."], "reacting_bonds": {"site_and_mechanism": "the radical bonds to the Cl atom", "bonds_to_form": ["H161–Cl159"], "bonds_to_break": ["Si11–Cl159"]}, "outcome": "One saddle was found on the path.", "values": [{"quantity": "barrier", "definition": "The energy of the saddle less that of intermediate 1.", "eV": {"r²SCAN+rVV10": 0.25, "CCSD(T) on a cluster": 0.52, "HSE06-D3(BJ)": 0.36, "rev-vdW-DF2": 0.14, "RPBE": 0.17, "ωB97M-V on a cluster": 0.52}, "agreement": "The slab's 3 methods with dispersion span 0.22 eV, or 88% of r²SCAN+rVV10's value.", "zero_point_term_to_add_eV": {"r²SCAN+rVV10": -0.01}}, {"quantity": "saddle's energy from the gas", "definition": "The energy of the saddle less that of the reactants apart. It's negative where the saddle lies below the gas's level.", "eV": {"r²SCAN+rVV10": 0.18, "CCSD(T) on a cluster": 0.51, "HSE06-D3(BJ)": 0.34, "rev-vdW-DF2": 0.07, "RPBE": 0.26, "ωB97M-V on a cluster": 0.53}, "agreement": "The slab's 3 methods with dispersion agree on the sign, and span 0.27 eV, or 150% of r²SCAN+rVV10's value. RPBE, without dispersion, has the same sign as r²SCAN+rVV10.", "zero_point_term_to_add_eV": {"r²SCAN+rVV10": 0.02}}, {"quantity": "reverse barrier", "definition": "The energy of the saddle less that of the path's end.", "eV": {"r²SCAN+rVV10": 0.81, "CCSD(T) on a cluster": 1.11, "HSE06-D3(BJ)": 0.96, "rev-vdW-DF2": 0.86, "RPBE": 0.97, "ωB97M-V on a cluster": 1.09}, "agreement": "The slab's 3 methods with dispersion span 0.15 eV, or 19% of r²SCAN+rVV10's value.", "zero_point_term_to_add_eV": {"r²SCAN+rVV10": -0.16}}, {"quantity": "largest rise", "definition": "Each method's own largest rise from one state to a later one, between the reactants and the products, among the states that it calculated. In r²SCAN+rVV10 it's from the path's end to the products apart.", "eV": {"r²SCAN+rVV10": 0.26, "CCSD(T) on a cluster": 0.52, "HSE06-D3(BJ)": 0.36, "rev-vdW-DF2": 0.28, "RPBE": 0.26, "ωB97M-V on a cluster": 0.53}, "agreement": "The slab's 3 methods with dispersion span 0.10 eV, or 38% of r²SCAN+rVV10's value.", "zero_point_term_to_add_eV": {"r²SCAN+rVV10": -0.04}}, {"quantity": "adsorption energy", "definition": "The energy of intermediate 1 less that of the reactants apart. It's negative where the gas binds, before it reacts. Only places near the reacting sites were searched.", "eV": {"r²SCAN+rVV10": -0.07, "CCSD(T) on a cluster": -0.02, "HSE06-D3(BJ)": -0.02, "rev-vdW-DF2": -0.07, "RPBE": 0.08, "ωB97M-V on a cluster": 0.01}, "agreement": "The slab's 3 methods with dispersion agree on the sign, and span 0.05 eV. RPBE, without dispersion, has the opposite sign to r²SCAN+rVV10.", "zero_point_term_to_add_eV": {"r²SCAN+rVV10": 0.03}}, {"quantity": "reaction energy", "definition": "The energy of the products apart less that of the reactants apart. It's negative where the step releases energy. The surface after was relaxed from this path's end, and may not be in its lowest form.", "eV": {"r²SCAN+rVV10": -0.37, "CCSD(T) on a cluster": -0.36, "HSE06-D3(BJ)": -0.32, "rev-vdW-DF2": -0.5, "RPBE": -0.72, "ωB97M-V on a cluster": -0.28}, "agreement": "The slab's 3 methods with dispersion agree on the sign, and span 0.18 eV, or 49% of r²SCAN+rVV10's value. RPBE, without dispersion, has the same sign as r²SCAN+rVV10.", "zero_point_term_to_add_eV": {"r²SCAN+rVV10": 0.14}}, {"quantity": "reaction energy before anything leaves", "definition": "The energy of the path's end less that of the reactants apart.", "eV": {"r²SCAN+rVV10": -0.63, "CCSD(T) on a cluster": -0.61, "HSE06-D3(BJ)": -0.62, "rev-vdW-DF2": -0.78, "RPBE": -0.72, "ωB97M-V on a cluster": -0.56}, "agreement": "The slab's 3 methods with dispersion agree on the sign, and span 0.16 eV, or 25% of r²SCAN+rVV10's value. RPBE, without dispersion, has the same sign as r²SCAN+rVV10.", "zero_point_term_to_add_eV": {"r²SCAN+rVV10": 0.18}}, {"quantity": "desorption energy of what leaves", "definition": "The energy of the products apart less that of the path's end. It includes the surface's relaxation afterwards, and no barrier to it was searched for.", "eV": {"r²SCAN+rVV10": 0.26, "CCSD(T) on a cluster": 0.25, "HSE06-D3(BJ)": 0.3, "rev-vdW-DF2": 0.28, "RPBE": -0.01, "ωB97M-V on a cluster": 0.28}, "agreement": "The slab's 3 methods with dispersion agree on the sign, and span 0.04 eV, or 15% of r²SCAN+rVV10's value.", "zero_point_term_to_add_eV": {"r²SCAN+rVV10": -0.04}}], "rate_constants": {"about": "log₁₀ of rates in s⁻¹ over one saddle at one site, by harmonic transition-state theory. Each takes its method's energies, and r²SCAN+rVV10's quantum vibrations of the atoms that the zero-point terms cover, with those under 50 cm⁻¹ raised to that. The spread is that of the methods with dispersion. It isn't the whole error, since tunnelling, other paths, anharmonic motion and the other atoms' entropy are left out. None is given where a barrier is too low for the theory, or from a molecule that the method binds by under 3kT. They haven't been checked against measurements, and aren't rates of growth or etching.", "tables": [{"of": "From the gas over the saddle. It's for a free site and an ideal gas at 1 Torr, and holds while adsorbed molecules mostly desorb again. None is given where they would mostly fill the site.", "rates": [{"celsius": 400, "log10_per_second": {"r²SCAN+rVV10": 4.5, "CCSD(T) on a cluster": 2.1, "HSE06-D3(BJ)": 3.4, "rev-vdW-DF2": 5.4, "RPBE": 4.0, "ωB97M-V on a cluster": 1.9}, "spread_in_decades": 3.5}, {"celsius": 600, "log10_per_second": {"r²SCAN+rVV10": 4.9, "CCSD(T) on a cluster": 3.1, "HSE06-D3(BJ)": 4.0, "rev-vdW-DF2": 5.5, "RPBE": 4.5, "ωB97M-V on a cluster": 2.9}, "spread_in_decades": 2.6}, {"celsius": 800, "log10_per_second": {"r²SCAN+rVV10": 5.2, "CCSD(T) on a cluster": 3.6, "HSE06-D3(BJ)": 4.4, "rev-vdW-DF2": null, "RPBE": 4.8, "ωB97M-V on a cluster": 3.5}}, {"celsius": 1000, "log10_per_second": {"r²SCAN+rVV10": 5.3, "CCSD(T) on a cluster": 4.1, "HSE06-D3(BJ)": 4.7, "rev-vdW-DF2": null, "RPBE": 5.0, "ωB97M-V on a cluster": 3.9}}]}, {"of": "Backwards from the path's end over the saddle. The molecule can desorb instead, so this doesn't rank gases by how readily they react.", "rates": [{"celsius": 400, "log10_per_second": {"r²SCAN+rVV10": 7.9, "CCSD(T) on a cluster": 5.6, "HSE06-D3(BJ)": 6.8, "rev-vdW-DF2": 7.5, "RPBE": null, "ωB97M-V on a cluster": 5.8}, "spread_in_decades": 2.3}, {"celsius": 600, "log10_per_second": {"r²SCAN+rVV10": null, "CCSD(T) on a cluster": null, "HSE06-D3(BJ)": 8.2, "rev-vdW-DF2": 8.8, "RPBE": null, "ωB97M-V on a cluster": 7.5}}]}]}, "notes": ["Where two minima follow each other on the path, the saddle between them wasn't located. They can differ in conformation or in bonding."], "states": {"about": "All of these are r²SCAN+rVV10's, unless a key names another method. An atom's number is its place in the cell, and a bonded neighbour is any atom within about 1.3 times the sum of the covalent radii, which at a saddle can be a mere contact. Energies count from the surface before the step, with any arriving gas far away. An imaginary wavenumber is from DFT's curvature along a direction that the optimiser's model gave, so its size is a lower limit. Stiff vibrations are the harmonic ones above 1300 cm⁻¹, of the atoms around the reacting bonds alone. Bader's charges are left out where their basins were doubtful, and on a slab with covalent bonds between like atoms, where their signs can mislead. Löwdin's are on another scale, and are too positive by the electrons that their orbitals miss, as their mean shows. Atoms' moments are Hirshfeld's. A slab's gap and edges are those of the whole thin slab at its k-points, surface states and underside included, so they aren't the material's own. Those points omit Γ, so they can overstate even the slab's gap, and serve only to compare states. Where a molecule has no bound empty level, its LUMO is a state of its box. The dipole is the whole cell's, and is positive where its positive end is on top.", "in_order": [{"state": "the surface before the step", "is": "a minimum", "lengths_Å": {"Si11–Cl159": 2.05}, "bonded_neighbours_Å": {"Si11": "Cl159 2.05, Si27 2.34, Si12 2.41, Ge23 2.38", "Cl159": "Si11 2.05"}, "loewdin_charges_e": {"Si11": 0.4, "Cl159": -0.18, "mean of all atoms": 0.04}, "gap_eV": {"r²SCAN+rVV10": 1.8, "HSE06-D3(BJ)": 2.26}, "band_edges_from_the_vacuum_eV": {"r²SCAN+rVV10": {"highest_filled": -6.32, "lowest_empty": -4.52}, "HSE06-D3(BJ)": {"highest_filled": -6.64, "lowest_empty": -4.38}}, "dipole_e_Å": -1.31}, {"state": "the arriving gas", "is": "an atom of H", "bonded_neighbours_Å": {"H161": "none"}, "loewdin_charges_e": {"H161": 0.0, "mean of all atoms": 0.0}, "moments_muB": {"molecule": 1.0, "H161": 1.0}}, {"state": "the path's start", "is": "a minimum", "energy_eV": -0.04, "lengths_Å": {"H161–Cl159": 2.94, "Si11–Cl159": 2.05}}, {"state": "intermediate 1", "is": "a minimum", "energy_eV": -0.07, "lengths_Å": {"H161–Cl159": 3.12, "Si11–Cl159": 2.05}, "bonded_neighbours_Å": {"Si11": "Cl159 2.05, Si27 2.34, Si12 2.41, Ge23 2.38", "Cl159": "Si11 2.05", "H161": "none"}, "loewdin_charges_e": {"Si11": 0.4, "Cl159": -0.18, "H161": -0.01, "mean of all atoms": 0.04}, "moments_muB": {"cell": 1.0, "H161": 0.89}, "gap_eV": {"r²SCAN+rVV10": 1.8, "HSE06-D3(BJ)": 2.26}, "dipole_e_Å": -1.33}, {"state": "the saddle", "is": "a saddle", "energy_eV": 0.18, "lengths_Å": {"H161–Cl159": 1.68, "Si11–Cl159": 2.2}, "angles_deg": {"Si11–Cl159–H161": 172}, "imaginary_wavenumber_per_cm": 690, "bonded_neighbours_Å": {"Si11": "Cl159 2.20, Si27 2.33, Si12 2.41, Ge23 2.37", "Cl159": "H161 1.68, Si11 2.20", "H161": "Cl159 1.68"}, "loewdin_charges_e": {"Si11": 0.28, "Cl159": -0.14, "H161": 0.06, "mean of all atoms": 0.04}, "moments_muB": {"cell": 1.0, "H161": 0.52, "Si11": 0.18, "Cl159": 0.15}, "gap_eV": {"r²SCAN+rVV10": 1.57, "HSE06-D3(BJ)": 1.95}, "dipole_e_Å": -1.28}, {"state": "the path's end", "is": "a minimum", "energy_eV": -0.63, "lengths_Å": {"H161–Cl159": 1.3, "Si11–Cl159": 3.32}, "stiff_vibrations_per_cm": [2721], "bonded_neighbours_Å": {"Si11": "Si27 2.33, Si12 2.39, Ge23 2.37", "Cl159": "H161 1.30", "H161": "Cl159 1.30"}, "loewdin_charges_e": {"Si11": 0.09, "Cl159": -0.17, "H161": 0.25, "mean of all atoms": 0.04}, "moments_muB": {"cell": 1.0, "Si11": 0.54}, "gap_eV": {"r²SCAN+rVV10": 1.11, "HSE06-D3(BJ)": 1.42}, "dipole_e_Å": -1.3}, {"state": "the surface after the step", "is": "a minimum", "bonded_neighbours_Å": {"Si11": "Si27 2.33, Si12 2.40, Ge23 2.37"}, "loewdin_charges_e": {"Si11": 0.09, "mean of all atoms": 0.04}, "moments_muB": {"cell": 1.0, "Si11": 0.6}, "gap_eV": {"r²SCAN+rVV10": 1.2, "HSE06-D3(BJ)": 1.54}, "band_edges_from_the_vacuum_eV": {"r²SCAN+rVV10": {"highest_filled": -6.2, "lowest_empty": -5.0}, "HSE06-D3(BJ)": {"highest_filled": -6.46, "lowest_empty": -4.92}}, "dipole_e_Å": -1.28}, {"state": "the leaving gas", "is": "a molecule of HCl", "lengths_Å": {"H161–Cl159": 1.28}, "stiff_vibrations_per_cm": [2972], "bonded_neighbours_Å": {"Cl159": "H161 1.28", "H161": "Cl159 1.28"}, "loewdin_charges_e": {"Cl159": -0.19, "H161": 0.28, "mean of all atoms": 0.05}, "homo_lumo_gap_eV": {"r²SCAN+rVV10": 7.77, "HSE06-D3(BJ)": 8.29}}]}, "structures": {"about": "Positions in Å of the reacting groups and the atoms that hold them, with the vacuum along +z. The slab is periodic in its plane, so two bonded atoms may be printed a cell apart. The minima and saddles are r²SCAN+rVV10's.", "the path's start": "Si11 8.44 7.75 15.18; Si12 10.85 7.69 15.14; Ge23 7.78 5.81 13.96; Si27 7.82 9.62 13.92; Cl159 7.75 7.76 17.11; H161 6.00 7.70 19.49", "the saddle": "Si11 8.44 7.74 15.16; Si12 10.85 7.70 15.14; Ge23 7.77 5.81 13.96; Si27 7.82 9.62 13.92; Cl159 7.65 7.74 17.21; H161 6.85 7.70 18.69", "the path's end": "Si11 8.44 7.76 15.17; Si12 10.83 7.70 15.15; Ge23 7.77 5.83 13.96; Si27 7.82 9.61 13.91; Cl159 7.77 7.25 18.38; H161 7.77 5.99 18.04"}, "run_times": ["relaxations with the learned potential PET-MAD and D3(BJ) (160 atoms): 29 s on 8 vCPUs (AMD EPYC).", "search for the step's paths with the learned potential PET-MAD and D3(BJ) (161 atoms): 1,433 s on 16 vCPUs (AMD EPYC).", "r²SCAN+rVV10 relaxation in our DFT code, with the learned potential PET-MAD choosing the steps, 2 runs (159 to 160 atoms): 109 to 390 s each on 16 vCPUs (AMD EPYC, Intel Xeon).", "r²SCAN+rVV10 single point in our DFT code, with a search for lower electronic states, 6 runs (159 to 161 atoms): 143 to 482 s each on 16 vCPUs (AMD EPYC, Intel Xeon).", "r²SCAN+rVV10 relaxation of a molecule in our DFT code, with the learned potential PET-MAD choosing the steps, 2 runs (1 to 2 atoms): 14 to 35 s each on 8 vCPUs (AMD EPYC).", "r²SCAN+rVV10 single point of a molecule in our DFT code, with a search for lower electronic states, 2 runs (1 to 2 atoms): 20 to 34 s each on 8 vCPUs (AMD EPYC).", "r²SCAN+rVV10 search for saddles and their ends in our DFT code, with the learned potential PET-MAD choosing the steps (161 atoms): 9,160 s on 16 vCPUs (AMD EPYC).", "rev-vdW-DF2 single point of a molecule in our DFT code, with a search for lower electronic states, 2 runs (1 to 2 atoms): 10 to 20 s each on 8 vCPUs (AMD EPYC, Intel Xeon).", "RPBE single point of a molecule in our DFT code, with a search for lower electronic states, 2 runs (1 to 2 atoms): 7 to 10 s each on 8 vCPUs (AMD EPYC, Intel Xeon).", "HSE06-D3(BJ) single point of a molecule in our DFT code, with a search for lower electronic states, 2 runs (1 to 2 atoms): 8 to 20 s each on 8 vCPUs (AMD EPYC).", "rev-vdW-DF2 single point in our DFT code, with a search for lower electronic states (160 atoms): 313 s on 16 vCPUs (Intel Xeon).", "RPBE single point in our DFT code, with a search for lower electronic states (160 atoms): 96 s on 16 vCPUs (AMD EPYC).", "HSE06-D3(BJ) single point in our DFT code, with a search for lower electronic states (160 atoms): 26 s on one H200.", "rev-vdW-DF2 single points on 4 structures in our DFT code, with a search for lower electronic states (161 atoms): 598 s on 16 vCPUs (AMD EPYC).", "RPBE single points on 4 structures in our DFT code, with a search for lower electronic states (161 atoms): 691 s on 16 vCPUs (Intel Xeon).", "HSE06-D3(BJ) single points on 4 structures in our DFT code, with a search for lower electronic states (161 atoms): 96 s on one H200.", "r²SCAN+rVV10 force constants by finite differences in our DFT code, 5 runs (159 to 161 atoms): 579 to 2,935 s each on 16 vCPUs (AMD EPYC, Intel Xeon).", "r²SCAN+rVV10 force constants by finite differences in our DFT code, 2 runs (1 to 2 atoms): 24 to 48 s each on 8 vCPUs (AMD EPYC, Intel Xeon).", "single points of a molecule or a capped cluster in HSE06-D3(BJ), ωB97M-V, r²SCAN+rVV10, in a triple-zeta basis, in our DFT code, 7 runs (1 to 15 atoms): 3 to 29 s each on 8 vCPUs (AMD EPYC, Intel Xeon).", "CCSD(T) of a molecule or a capped cluster in a triple-zeta basis, with MP2 in a quadruple-zeta one, in our DFT code, 4 runs (14 to 15 atoms): 50 to 195 s each on 16 vCPUs (AMD EPYC, Intel Xeon).", "CCSD(T) of a molecule or a capped cluster in a triple-zeta basis, with MP2 in a quadruple-zeta one, in our DFT code, 3 runs (1 to 13 atoms): 2 to 155 s each on 8 vCPUs (AMD EPYC)."]}